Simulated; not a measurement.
{"formula": "Nb2Te3O11", "space_group": "P2_12_12", "property": "relaxed structure and formation energy", "method": {"name": "r²SCAN", "program": "our DFT code", "known_error": "On oxides and halides in our tests, it missed measured formation enthalpies by 0.07 eV per atom and volumes by 1% on average. Its competing phases and elements may have used any of our builds. Put on one zero, their energies agreed within 0.13 meV per atom in nine of ten, but about one magnetic run in fifty ended in another state."}, "notes": ["The values with spin–orbit coupling rest on a further run, with no atom moved. All the others leave it out. In our tests on six compounds, our DFT code and VASP differed by 0.01 eV per atom on average in the coupling's effect on the formation energy.", "The hull is built from a list of measured and predicted phases of these elements, in the same method. Most of those were relaxed by a learned potential and then loosely by DFT, which in a few left the potential's cell as it was.", "In our tests the cohesive energies of 22 transition metals missed by 0.4 eV per atom on average, and a compound carries its elements' errors in proportion.", "A label such as Te1 counts that element's sites, in the structure's order.", "The formation energy is relative to bcc Nb, trigonal Te and O₂ molecules.", "Our list of phases has no other structure of this formula, so none was compared.", "In a wide-gap oxide of Ti, V, Nb, Ta, Mo or W, the gap in r²SCAN is typically 0 to 15% below the measured edge of absorption, by our tests."], "caution": "Some of these results are doubtful; see the notes after them.", "values": {"formation_energy_eV_per_atom": -1.868, "energy_above_hull_meV_per_atom": 0, "cohesive_energy_eV_per_atom": 5.05, "band_gap_eV": 3.03, "gap_is_direct": true, "least_direct_gap_eV": 3.03, "density_g_per_cm3": 4.99, "volume_Å3_per_atom": 15.48, "magnetic_order": "none", "formation_energy_with_spin_orbit_eV_per_atom": -1.857, "band_gap_with_spin_orbit_eV": 3.01, "least_direct_gap_with_spin_orbit_eV": 3.03, "dimensions_of_bonding": 3, "is_polar": false, "nearest_neighbours_Å": {"Nb–O": 1.8, "Te–O": 1.87}, "neighbours": {"Nb": "6 O at 1.80 to 2.24 Å [NbO₆ octahedron, uneven bonds, angles 79 to 102°]", "Te1": "4 O (2 at 1.88 and 2 at 2.10 Å)", "Te2": "3 O (1 at 1.87, 1 at 1.88 and 1 at 1.89 Å) [TeO₃ trigonal pyramid]", "O1": "2 Nb at 1.90 Å (166° apart)", "O2, O4 and O6": "1 Te at 1.87 to 1.88 Å and 1 Nb at 1.99 to 2.09 Å (Te–O–Nb 124 to 161°)", "O3": "2 Te at 1.89 and 2.10 Å (136° apart)", "O5": "2 Nb at 1.80 and 2.24 Å (170° apart)"}, "shortest_distances_of_other_pairs_Å": {"Nb–Nb": 3.78}, "lowest_mixture_of_other_formulas": [{"formula": "TeO2", "space_group": "P4_32_12", "share_of_atoms": 0.562, "formation_energy_eV_per_atom": -1.056, "structure_is_from": "the Materials Project"}, {"formula": "Nb2O5", "space_group": "C2/c", "share_of_atoms": 0.438, "formation_energy_eV_per_atom": -2.889, "structure_is_from": "the Materials Project"}], "energy_above_that_mixture_meV_per_atom": -10}, "measured": ["Measured at an unlisted temperature: a = 7.700 Å, b = 15.700 Å and c = 3.979 Å (Galy and Lindqvist, Journal of Solid State Chemistry 27, 279, 1979; COD 1524391). The relaxed volume is 3.0% larger. In the measured cell, the relaxed fractional coordinates put every atom within 0.06 Å of its measured place.", "Measured: volume 15.03 Å³/atom (diffraction)."], "structure": {"cell": {"a": 7.8, "b": 15.764, "c": 4.028}, "sites": [["Nb", "4c", 0.1284, 0.3983, 0.2523], ["Te", "2a", 0, 0, 0.1372], ["Te", "4c", 0.1902, 0.2032, 0.8587], ["O", "2b", 0, 0.5, 0.1959], ["O", "4c", 0.0819, 0.6722, 0.2114], ["O", "4c", 0.1366, 0.1148, 0.1597], ["O", "4c", 0.1461, 0.9563, 0.8063], ["O", "4c", 0.1485, 0.3933, 0.697], ["O", "4c", 0.2486, 0.782, 0.8123]], "relaxed_in": "r²SCAN", "before_relaxation": {"source": "a measured one from the Crystallography Open Database", "space_group": "P2_12_12", "cell": {"a": 7.7, "b": 15.7, "c": 3.979}, "sites": [["Nb", "4c", 0.1283, 0.3986, 0.2493], ["Te", "2a", 0, 0, 0.1443], ["Te", "4c", 0.1896, 0.2022, 0.8619], ["O", "2b", 0, 0.5, 0.2], ["O", "4c", 0.079, 0.672, 0.198], ["O", "4c", 0.14, 0.115, 0.157], ["O", "4c", 0.14, 0.956, 0.813], ["O", "4c", 0.145, 0.393, 0.699], ["O", "4c", 0.247, 0.783, 0.819]]}}, "notes_on_the_results": {"notes": ["A learned potential took the relaxation's first steps, and DFT finished it. Its relaxation looked for no distortion of lower symmetry, except any that an order of spins or orbitals brings. A separate calculation of its harmonic phonons, in the same method, gave an imaginary mode. That may mean that the crystal would distort at 0 K. These values are for the structure as given.", "Through its 6 O, Nb shares corners with 3 Nb (Nb–O–Nb 166 to 170°) and 3 Te. Through its 4 O, Te1 shares corners with 2 Nb and 2 Te (Te–O–Te 136°). Through its 3 O, Te2 shares corners with 2 Nb and 1 Te (Te–O–Te 136°).", "The strongest bonds, judged by their lengths, form a three-dimensional network, which would be layers without the Nb–O bonds of 2.24 Å or more.", "The relaxed crystal is itself among the listed phases, one from the Materials Project, and the Materials Project or the COD lists a sample in its space group.", "No moments survive from a start with parallel spins.", "The band gap is direct, at the zone-boundary point k = (0.5, 0.5, 0.5). Here k is in the reciprocal axes of the conventional cell."]}, "run_times": {"relaxation_and_ground_state": ["The learned potential PET-MAD, first guess at the structure, which DFT may not use (32 atoms): 17 s on 4 vCPUs (AMD EPYC).", "Our DFT code, r²SCAN single point, 2 runs (32 atoms): 16 s (12 k-points) and 34 s (16 k-points, spin-polarised) on 4 vCPUs (AMD EPYC).", "Our DFT code, r²SCAN single point (32 atoms, 80 k-points): 20 s on 16 vCPUs (AMD EPYC).", "Our DFT code, r²SCAN relaxation (32 atoms, 16 k-points, 9 steps): 23 s on 16 vCPUs (AMD EPYC).", "Our DFT code, r²SCAN single point with band energies, 2 runs (32 atoms, 16 k-points): 22 s (bands at 26 k-points) and 28 s (bands at 45 k-points) on 16 vCPUs (AMD EPYC).", "Our DFT code, r²SCAN+SOC single point with band energies (32 atoms, 12 k-points, bands at 11 k-points): 36 s on 16 vCPUs (AMD EPYC).", "Together these used 39 vCPU-minutes."]}}